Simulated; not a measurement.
{"formula": "Ca3Pd9GeB2", "space_group": "P-3m1", "property": "optical response and colour of a metal", "method": {"name": "r²SCAN", "program": "dft", "known_error": "In our tests on 21 metals, its reflectance near 633 nm missed the measured one by 4 percentage points in the median, but by 19 to 28 in copper, TiN and AuAl₂, and in an earlier test by 38 in VN."}, "notes": ["The spectrum is that of independent particles, without local fields or spin–orbit coupling. The free electrons' damping isn't calculated, but taken as 0.1 eV. The transitions between bands are smeared by 0.1 eV, and their lifetimes, which would smooth peaks and dips, are left out.", "A reflectance is a flat surface's at normal incidence, and the colour is that of its mirror reflection in daylight. They and ε are means over polarisations. The film is free-standing and has that mean ε, and the sunlight is AM1.5G. The sphere is far smaller than the wavelength, and a value for a range is a mean over photon energy.", "The lowest plasmon is taken as the first energy at which ε₁ rises through zero with an ε₂ under 2, or under 5 if that zero is sharp. The strongest peak of energy loss can lie far higher. Over 8 eV ε₁ often grazes zero, so the plasmon can be many eV wide, and another zero could have counted. Its energy hasn't been tested against measurement."], "values": {"unscreened_plasma_energy_of_free_electrons_eV": 3.22, "least_unscreened_plasma_energy_over_polarisations_eV": 3.1, "polarisation_of_plasmon_and_onset": "along c", "lowest_plasmon_eV": 10.56, "interband_onset_eV": null, "reflectance_percent": {"450 nm": 51, "550 nm": 53, "633 nm": 53, "650 nm": 52}, "permittivity_at_633_nm": {"ε1": -0.5, "ε2": 18}, "interband_ε2": {"0.5 eV": 62, "0.75 eV": 37, "1 eV": 27, "1.25 eV": 23, "1.5 eV": 19, "2 eV": 18, "3 eV": 8.8, "5 eV": 4.6}, "plasmonic_quality_−ε1/ε2_at_633_nm": 0.03, "colour_CIELAB": {"L*": 78, "a*": -2, "b*": 2, "C*": 3}, "sunlight_absorbed_by_an_opaque_piece_percent": 44, "daylight_through_a_10_nm_film_percent": 27, "width_of_hyperbolic_range_eV": 0.0, "absorption_of_a_small_sphere_in_water_um2_per_um3": {"400 to 700 nm": 21, "700 to 1350 nm": 6.6}, "mean_interband_ε2_from_800_to_2500_nm": 31}, "structure": {"cell": {"a": 5.805, "c": 8.743}, "sites": [["Ca", "1a", 0, 0, 0], ["Ca", "2d", "1/3", "2/3", 0.3779], ["Pd", "3e", 0.5, 0, 0], ["Pd", "6i", 0.1638, 0.8362, 0.7172], ["Ge", "1b", 0, 0, 0.5], ["B", "2d", "1/3", "2/3", 0.8505]], "relaxed_in": "r²SCAN", "starting_structure": "a calculated one from the Alexandria database"}, "ground_state": {"method": "r²SCAN", "program": "dft", "energy_above_hull_meV_per_atom": 71, "magnetic_order": "none"}, "notes_on_the_results": {"notes": ["The free electrons' plasma energy is 3.22 eV (3.1 across c and 3.5 along c). The plasmon is given for light polarised along c, where the crystal conducts best. That polarisation's ε₁ first rises through zero at 1.73 eV, but with an ε₂ of 14 that is too damped to count as a plasmon. The lowest zero that is sharp, or has little loss, is the plasmon at 10.56 eV.", "For light polarised along c, the ε₂ of the transitions between bands is already over 1 at 0.3 eV, the lowest energy that is looked at, so no onset is given. A clear window, in which it stays under 1 just above the plasmon, is looked for only where the plasmon lies under 5 eV.", "The absorption of a small sphere of it in water has no strong, clear peak between 0.5 and 5 eV, but rises to 62 μm² per μm³ by 5 eV. The sphere's plasmon needs ε₁ near −3.5 and a small ε₂.", "From 5.40 eV to 6.25 eV, ε₁ is negative for one polarisation and positive for another, and that is the widest of several such stretches. But to count as hyperbolic it has to be larger in size than ε₂ in both, and no such range is 0.05 eV wide. Within that stretch it comes nearest at 6.00 eV, where ε is 1.0 + 3.9i across c and −0.42 + 4.2i along c."]}, "run_times": {"this_property": ["r²SCAN single point with independent-particle optics (15 atoms, 288 k-points, 243 bands, k·p interpolation between the k-points): 2.6 min on 4 vCPUs (Intel Xeon)."]}}